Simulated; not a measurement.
{"formula": "Zr3Ti3Au2", "space_group": "Pmm2", "property": "magnetic ground state among collinear orders", "method": {"name": "r²SCAN", "program": "dft", "known_error": "On metals with no moment on V to Ni or in an f shell in our tests, it told rightly whether a magnet has a net moment or is an antiferromagnet in 4 of 7, gave moments to 7 of 18 that have no magnetic order, and made weak magnets' moments several times too large. Its competing phases and elements may have used any of our builds. Put on one zero, their energies agreed within 0.13 meV per atom in nine of ten, but about one magnetic run in fifty ended in another state."}, "notes": ["The moments are spins alone, and a site's is that within a sphere whose radius is about 0.4 of its atom's shortest bond.", "A label such as Zr1 counts that element's sites, in the structure's order.", "The values with spin–orbit coupling rest on a further run, with no atom moved and the spins started along c. All the others leave it out."], "caution": "Some of these results are doubtful; see the notes after them.", "structure": {"cell": {"a": 5.324, "b": 5.333, "c": 5.302}, "sites": [["Zr", "1a", 0, 0, 0], ["Zr", "2h", 0.5, 0.2523, 0.2662], ["Ti", "1a", 0, 0, 0.5072], ["Ti", "2f", 0.2452, 0.5, 0.7528], ["Au", "1b", 0, 0.5, 0.2581], ["Au", "1c", 0.5, 0, 0.7598]], "relaxed_in": "r²SCAN", "starting_structure": "a calculated one from the Open Quantum Materials Database"}, "values": {"magnetic_order": "antiferromagnetic", "kind_of_order_is_decided_in_this_method": true, "net_moment_μB_per_formula_unit": 0.0, "site_moments_μB": {"Zr1": [0.04, -0.04], "Ti1": [0.47, -0.47], "Ti2": [0.5, -0.5]}, "with_spin_orbit": {"sizes_of_spin_moments_μB": {"Ti": 0.47}}, "without_it_on_the_same_k_points": {"sizes_of_spin_moments_μB": {"Ti": 0.48}}, "list_of_orders": [{"order": "spins opposed in none of the Ti2–Ti2 pairs at 2.65 Å, none at 2.70 Å, all of the Ti1–Ti2 pairs at 3.24 Å, all of the Ti2–Ti2 pairs at 5.28 Å, half at 5.32 Å and none at 5.35 Å (0.5 μB on only 5/6 of the Ti)", "energy_meV_per_magnetic_atom": -8.0}, {"order": "spins opposed in none of the Ti2–Ti2 pairs at 2.65 Å, none at 2.70 Å, all at 5.28 Å, all at 5.32 Å and none at 5.35 Å (0.6 μB on only 2/3 of the Ti)", "energy_meV_per_magnetic_atom": -7.4}, {"order": "spins opposed in none of the Ti2–Ti2 pairs at 2.65 Å, none at 2.70 Å, all of the Ti1–Ti2 pairs at 3.24 Å, all of the Ti2–Ti2 pairs at 5.28 Å, none at 5.32 Å and none at 5.35 Å", "energy_meV_per_magnetic_atom": -7.0}, {"order": "the ground state's order (spins opposed in none of the Ti2–Ti2 pairs at 2.65 Å, all at 2.70 Å, all of the Ti1–Ti2 pairs at 3.24 Å, all of the Ti2–Ti2 pairs at 5.28 Å, none at 5.32 Å and all at 5.35 Å)", "energy_meV_per_magnetic_atom": -6.8}, {"order": "parallel spins (0.5 μB on only 2/3 of the Ti)", "energy_meV_per_magnetic_atom": 0}, {"order": "spins opposed in all of the Ti2–Ti2 pairs at 2.65 Å, none at 2.70 Å, none at 5.28 Å, all at 5.32 Å and all at 5.35 Å (0.4 μB on only 2/3 of the Ti)", "energy_meV_per_magnetic_atom": 4.0}]}, "ground_state": {"method": "r²SCAN", "program": "dft", "energy_above_hull_meV_per_atom": 46}, "notes_on_the_results": {"notes": ["By their coarse meshes of k-points, the list's energies can be several meV off.", "Spins are parallel out to 2.61 Å, and opposed in all of the Ti2–Ti2 pairs at 2.71 Å and in all of the Ti1–Ti2 pairs at 3.24 Å. DFT often gives a metal weak moments that the real one lacks, so this one's may not be real.", "This is the lowest state found from 19 collinear starts. The list's distances and energies, per Ti, are from rougher runs with fewer k-points, on the structure relaxed from parallel spins. With the two compared states relaxed and with the full k-points, this state lies 8.9 meV per Ti below parallel spins. The order that is lowest in the list has no final run to set against this one, so the pattern of the opposed spins is in doubt. The list leaves out further states, from −3.5 up."]}}